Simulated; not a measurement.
{"formula": "CuWO4", "space_group": "P-1", "property": "altermagnetism and spin splitting", "method": {"name": "r²SCAN+U (U = 3 eV on Cu and 3 eV on W)", "program": "dft", "known_error": "Its classing of a given order agreed with a second analysis for all 137 antiferromagnets in our tests, so it is as sure as the calculated order and structure."}, "notes": ["These values belong to the calculated collinear order, which may well not be the real one, and another order would have others.", "The values leave out spin–orbit coupling.", "The remaining notes are on the crystal's structure and ground state.", "A crystal with this formula and space group has been made, but this one began from another, predicted structure, and needn't have the same arrangement of atoms.", "In our tests on ten oxides and oxychlorides of divalent Cu, the gap in r²SCAN with a U missed measured ones by 0.4 eV on average, and was from 1.0 too narrow to 0.4 too wide.", "r²SCAN+U can choose the wrong magnetic order, or give one to a crystal that really has none."], "values": {"is_altermagnet": false, "largest_spin_moment_within_a_sphere_μB": 0.72}, "measured": ["Measured on CuWO4 (triclinic cuproscheelite, P-1): ordered moment 0.67 μB (for Cu)."], "structure": {"cell": {"a": 4.916, "b": 5.897, "c": 6.545, "alpha": 74.11, "beta": 91.92, "gamma": 71.17}, "sites": [["Cu", "2i", 0.1528, 0.2911, 0.1913], ["W", "2i", 0.3284, 0.3461, 0.6413], ["O", "2i", 0.0508, 0.2834, 0.4802], ["O", "2i", 0.1548, 0.3784, 0.8837], ["O", "2i", 0.4149, 0.956, 0.2553], ["O", "2i", 0.4509, 0.447, 0.344]], "relaxed_in": "r²SCAN+U (U = 3 eV on Cu and 3 eV on W)", "starting_structure": "a calculated one from the Alexandria database"}, "ground_state": {"method": "r²SCAN+U", "program": "dft", "energy_above_hull_meV_per_atom": 45, "magnetic_order": "antiferromagnetic"}, "notes_on_the_results": {"notes": ["In the calculated order, spins are opposed in all of the Cu–Cu pairs at 2.93 Å. The real crystal's pattern can be another.", "It isn't an altermagnet, since an inversion takes one spin's atoms to the other's, which makes the two spins' bands the same at every k-point. None of the orders that were searched is one.", "The remaining notes are on the crystal's structure and ground state.", "The crystal lies 45 meV per atom above another structure of this formula, a measured one (COD 2101692) in space group P-1 too but with its atoms arranged differently."]}}